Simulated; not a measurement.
{"formula": "Sr", "space_group": "Fm-3m", "property": "surface energy and work function", "of": {"face": "(1 0 0)", "termination": "Sr, with Sr at 3.06 Å beneath it as cut"}, "method": {"name": "r²SCAN on a slab", "program": "dft", "known_error": "In our r²SCAN tests on four faces of Fe and Ni, work functions were 0.25 to 1.0 eV too low, and Fe's mean surface energy matched measurement; other magnets' are untested."}, "notes": ["The slab was started in the crystal's magnetic order, and no other was tried at the face.", "The surface stress is rough: in our test on one face of a metal, it went from 0.8 to 1.9 N/m with the mesh and the thickness.", "The cut breaks 21.4 Sr–Sr (4.32 Å) bonds per nm², for the two new faces together.", "The slab is bare and stoichiometric. A learned potential (PET-OMat) chose its cut and starting positions, from which r²SCAN relaxed it. A reconstruction may have been missed, and no other thickness was tried."], "caution": "Some of these results are doubtful; see the notes after them.", "values": {"surface_energy_J_per_m2": 0.36, "work_function_eV": 2.59, "tensile_surface_stress_averaged_over_directions_N_per_m": 0.2, "outer_atoms_move_out_from_slab_middle_A": {"Sr": -0.1}}, "measured": ["The measured work function is 2.59 eV, on a polycrystal (quoted by Tran et al., arXiv:1902.07811, 2019).", "A measured value depends on the face, and on how clean and flat the surface was.", "Measured on Sr (fcc, Fm-3m): work function 2.59 eV.", "Measured on Sr (fcc, Fm-3m): work function 2.6 eV.", "Measured on Sr (Fm-3m): work function 2.74 eV (mean of literature values, surface cleanliness less certain)."], "structure": {"cell": {"a": 6.116}, "sites": [["Sr", "4a", 0, 0, 0]], "relaxed_in": "r²SCAN", "starting_structure": "a measured one from the Crystallography Open Database", "slab": {"atoms": 5, "thickness_A": 15.3, "surface_cell": {"a": 4.32, "b": 4.32, "gamma": 90.0}}}, "ground_state": {"method": "r²SCAN", "program": "dft", "energy_above_hull_meV_per_atom": 0, "magnetic_order": "ferromagnetic", "kind_of_order_is_decided_in_this_method": false}, "notes_on_the_results": {"notes": ["The atoms of so soft a crystal can stay where the learned potential left them, with forces under the limit, so the outer atoms' moves are unsure.", "The remaining notes are on the crystal's structure and ground state.", "The magnetic order is undecided, since no order with opposed spins was tried. DFT often gives a metal weak moments that the real one lacks, so this one's may not be real."]}, "run_times": {"this_property": ["The learned potential PET-OMat, first guess at the structure, which DFT may not use (1 atom): 6 s on 4 vCPUs (AMD EPYC).", "The learned potential PET-OMat, screening and relaxations of candidate slabs, 3 runs (at most 96 atoms): from 13 s (1 face) to 25 s (7 faces) on 16 vCPUs, summing to 56 s.", "r²SCAN relaxation in a fixed cell, 2 runs (4 atoms, 81 k-points, spin-polarised, cell with vacuum, 3 steps): 20 to 23 s each on 4 vCPUs (AMD EPYC).", "r²SCAN relaxation in a fixed cell, 3 runs (spin-polarised, cell with vacuum, 4 steps): from 23 s (5 atoms, 81 k-points) to 76 s (14 atoms, 27 k-points) on 16 vCPUs, summing to 2.8 min.", "r²SCAN single point, 6 runs (spin-polarised): from 29 s (4 atoms, 169 k-points, cell with vacuum) to 88 s (1 atom, 3,510 k-points) on 4 vCPUs (AMD EPYC), summing to 5.9 min.", "r²SCAN single point, 2 runs (spin-polarised, cell with vacuum): 44 s (7 atoms, 117 k-points) and 2.8 min (14 atoms, 65 k-points) on 16 vCPUs (AMD EPYC).", "Together these used 2.4 vCPU-hours.", "These runs were for 4 cuts of its faces together."]}}